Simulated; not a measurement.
{"formula": "PuVCl6", "space_group": "C2/m", "property": "orbital make-up of the electronic states", "method": {"name": "r²SCAN+U+rVV10 (U = 1 eV on V), with Löwdin's projections of the states", "program": "our DFT code", "known_error": "In our tests on eleven compounds of Cr to Ni, VASP's U, which acts on other orbitals than our DFT code's, gave the d states 1 to 9 points more of the valence edge, in one made the lowest empty state another band's, and moved the d states' centre up by up to 0.4 eV and the anion's p down by up to 0.6 in the five where those were compared, while another choice of orbitals often changes a share by 10 to 60% of itself."}, "notes": ["Our DFT code projects the states on free atoms' orbitals, made orthogonal by Löwdin's method, and our own script averages over energy, so counts and shares are approximate.", "A shell's centre is the mean energy of the middle 80% of its filled states, over all its element's atoms, and its marks are the means around their 10% and 90% points. Its count includes its share of the bonds, so a formally empty shell has one too.", "Energies are from the Fermi level, and states are counted down to −12 eV, or −17 for Pu 6d, V 3d and Cl 3p. A shell may have gaps between its marks, so its centre is a mean and needn't be a level. Weight in a distant band can pull a mark far out, and the centre too.", "The U lowers the filled states of the shell that it acts on and raises the empty ones, so these figures depend on its size.", "In reality the 5f states of Pu are much changed by spin–orbit coupling and by correlation, which are left out, so their figures are only a rough guide.", "Densities of states are of both spins, and are converged to about 5%, except beside narrow peaks and in dips. Those at the Fermi level are averaged over about 0.1 eV, so beside a steep edge they take in its tail.", "The rest of the states lies in shells that aren't named, such as most elements' outer s, or in no orbital, as between the atoms. Most metals' empty p shells aren't projected on, so their neighbours' counts and shares take in part of that weight.", "The d shell of Pu is wide enough to take in part of the neighbours' states, so its weight in the filled states and at the Fermi level can be too high.", "The remaining notes are on the crystal's structure and ground state.", "A partly filled 5f shell has several states in r²SCAN, and a calculation can end in one that is up to 0.1 eV per atom above the lowest, with another gap and another ranking of the magnetic orders.", "r²SCAN puts the filled 5f levels of plutonium too high and the empty ones too low, which can close a gap, and then makes its magnetic order unreliable.", "r²SCAN+U+rVV10 can choose the wrong magnetic order, or give one to a crystal that really has none."], "caution": "The crystal's structure or ground state is in some doubt; see the notes after the results.", "values": {"filled_shells": {"Pu 6d": {"electrons_per_atom": 1.9, "centre_eV": null, "lower_mark_eV": null, "upper_mark_eV": -2.8}, "Pu 5f": {"electrons_per_atom": 5.1, "centre_eV": -1.31, "lower_mark_eV": -3.0, "upper_mark_eV": -0.3}, "V 3d": {"electrons_per_atom": 3.4, "centre_eV": -2.33, "lower_mark_eV": -5.1, "upper_mark_eV": -0.5}, "Cl 3p": {"electrons_per_atom": 5.4, "centre_eV": -3.42, "lower_mark_eV": -4.8, "upper_mark_eV": -2.2}}, "states_at_the_fermi_level_per_eV_per_atom": 0.54, "mean_states_per_eV_per_atom_in_ranges_from_the_fermi_level": {"−1.5 to 0 eV": 0.58, "−0.3 to 0 eV": 0.42, "0 to 0.3 eV": 0.41, "0 to 1.5 eV": 0.25}, "shares_at_the_fermi_level_percent": {"Pu 5f": 62, "V 3d": 31, "Cl 3p": 6, "Pu 6d": 1, "the rest": 1}, "states_at_the_fermi_level_per_eV_per_atom_of_its_element": {"Pu 6d": 0.024, "Pu 5f": 2.68, "V 3d": 1.33, "Cl 3p": 0.043}}, "structure": {"cell": {"a": 6.339, "b": 10.762, "c": 6.327, "beta": 106.59}, "sites": [["Pu", "2a", 0, 0, 0], ["V", "2d", 0, 0.5, 0.5], ["Cl", "4i", 0.2553, 0, 0.7311], ["Cl", "8j", 0.2228, 0.3419, 0.7306]], "relaxed_in": "r²SCAN+U+rVV10 (U = 1 eV on V)", "starting_structure": "a calculated one from the Alexandria database"}, "ground_state": {"method": "r²SCAN+U+rVV10", "program": "our DFT code", "energy_above_hull_meV_per_atom": 82, "magnetic_order": "ferromagnetic", "kind_of_order_is_decided_in_this_method": false}, "notes_on_the_results": {"notes": ["Part of Pu 6d lies far down, among the s bands, which pull its lower mark down to −15.7 eV, and can pull its centre too, which comes out at −6.81 eV, so neither is given as a value.", "Within 1.5 eV of the Fermi level the density of states, per eV and atom and averaged over about 0.1 eV, is highest (1.12) at −1.25 eV. It stays above half of that from −1.48 to −0.68 eV. Within 1.5 eV of the Fermi level it is lowest (0.000) at +1.45 eV.", "The remaining notes are on the crystal's structure and ground state.", "The ground state's moments on plutonium are the spins alone, without the orbital moments that spin–orbit coupling brings. The real moments on plutonium, and their order, may be quite different, or they may vanish.", "The magnetic order is undecided, since the lowest states are too close to rank with confidence.", "The electrons with a U may settle in several states, and this is the lowest that a search found in this cell.", "The crystal comes out as a metal with its U, which suits insulators: a U favours moments, and an order of charges or orbitals that would open a gap can be missed."]}, "run_times": {"this_property": ["Our DFT code, r²SCAN+U+rVV10 single point with density of states (8 atoms, 294 k-points, 1,859-point k-mesh for the density of states, spin-polarised): 4.7 min on 16 vCPUs (Intel Xeon)."]}}